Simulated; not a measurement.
{"formula": "Y4NiPt3", "space_group": "Pm", "property": "Bader charges", "method": {"name": "r²SCAN, with Bader's analysis of the density", "program": "our DFT code", "known_error": "In our tests on over 100 crystals, our DFT code's and VASP's mean charges of an element differed by 0.01 e in the median, and by about 0.3 e at most, in perchlorates, where our DFT code's match a calculation with all the electrons."}, "notes": ["Sites are numbered by element in the order of the structure's list, and are given only where an element's atoms differ by 0.05 e or more.", "A Bader charge is not an oxidation state: in a salt it's usually smaller, and in an alloy it also counts how the atoms share the space.", "Our own script averages the atoms' charges, and gives any maximum of the density on a bond between two like atoms of a non-metal or metalloid to those atoms.", "Electrons between the atoms, as in an electride, count as an atom's unless the density has a maximum there.", "The values leave out spin–orbit coupling."], "structure": {"cell": {"a": 5.537, "b": 4.401, "c": 7.11, "beta": 90.64}, "sites": [["Y", "1a", 0, 0, 0], ["Y", "1a", 0.2256, 0, 0.5028], ["Y", "1b", 0.4981, 0.5, 0.8632], ["Y", "1b", 0.7221, 0.5, 0.3658], ["Ni", "1a", 0.7264, 0, 0.6456], ["Pt", "1a", 0.5169, 0, 0.1369], ["Pt", "1b", 0.2079, 0.5, 0.2284], ["Pt", "1b", 0.9933, 0.5, 0.7197]], "relaxed_in": "r²SCAN", "starting_structure": "a calculated one from the Open Quantum Materials Database"}, "values": {"mean_charges_e": {"Y": 1.68, "Ni": -1.2, "Pt": -1.85}, "charges_of_unlike_sites_e": {"Y1": 1.72, "Y2": 1.66, "Y3": 1.68, "Y4": 1.68, "Pt1": -1.81, "Pt2": -1.75, "Pt3": -1.98}, "mean_basin_volumes_Å3": {"Y": 15.6, "Ni": 22.8, "Pt": 29.3}}, "ground_state": {"method": "r²SCAN", "program": "our DFT code", "energy_above_hull_meV_per_atom": 1, "magnetic_order": "none"}, "run_times": {"this_property": ["Our DFT code, r²SCAN single point with Bader charges (8 atoms, 480 k-points): 20 s on 16 vCPUs (AMD EPYC)."]}}